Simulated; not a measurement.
{"formula": "WB", "space_group": "I4_1/amd", "property": "the elastic constants, and the bulk, shear and Young's moduli", "method": {"name": "small strains, starting from the crystal as relaxed in rev-vdW-DF2", "program": "VASP 6.6.1", "run_in": "rev-vdW-DF2", "as_run": ["VASP strained the relaxed crystal, in rev-vdW-DF2."], "in_general": "The cell is strained slightly along each independent direction, its atoms are relaxed, and the elastic constants are read from the stresses, in the ground state's own method and magnetic order. The moduli are Hill's means for a dense polycrystal at 0 K. They say how a perfect crystal gives at first, and nothing of when it yields or breaks. Our DFT code, VASP or ABINIT gives the forces and stresses, and our own scripts fit the constants to them. Outside our DFT code they also relax the atoms, and they correct VASP's stress for its cutoff."}, "notes": ["VASP strained the relaxed crystal, in rev-vdW-DF2."], "structure": {"origin_choice": 2, "cell": {"a": 3.135, "c": 16.932}, "sites": [["W", "8e", 0, 0.25, 0.0721], ["B", "8e", 0, 0.25, 0.2187]], "relaxed_in": "rev-vdW-DF2", "starting_structure": "a measured one from the Crystallography Open Database"}, "values": {"bulk_modulus_in_GPa": 350, "shear_modulus_in_GPa": 203, "Young's_modulus_in_GPa": 511}, "notes_on_the_results": {"notes": ["Elastic constants in GPa (atoms relaxed under strains of about 2%, x along a and y in the plane of a and b): C₁₁ = 564, C₁₂ = 243, C₁₃ = 238, C₃₃ = 584, C₄₄ = 224, C₆₆ = 253.", "A polycrystal, by Hill's mean: bulk modulus 350 GPa, shear modulus 203 GPa, Young's modulus 511 GPa, Poisson's ratio 0.26."]}, "run_times": {"this_calculation": ["The learned potential PET-OMat, finite-difference Hessian to precondition DFT's relaxation, 4 runs (8 atoms): 9 s each on 4 vCPUs (AMD EPYC), summing to 36 s.", "VASP, rev-vdW-DF2 relaxation in a fixed cell for the elastic constants, 4 runs (8 atoms, 22×22×22 k-mesh, 3 steps): 37 to 99 min each on 16 vCPUs, summing to 4.7 h.", "Together these used 75 vCPU-hours."]}}